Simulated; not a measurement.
{"formula": "LiB13C2", "space_group": "Imma", "property": "point defect", "of": {"defect": "Li vacancy"}, "method": {"name": "HSE06 supercell at one k-point, with the atoms held where r²SCAN left them after a search in PBEsol, and corrected for its size", "program": "VASP 6.6.1, with our DFT code for the band gap and the permittivities, and pydefect 0.10.1 for the correction"}, "notes": ["Charges from +3 to −1 were calculated, in a supercell of 128 atoms whose images lie 9.8 Å apart. There, at one mean-value k-point, away from Γ, VASP relaxed eight defect structures with PBEsol, and then, with r²SCAN, the best at each charge that the defect held. A relaxation stops, often at its first step in the second functional, once it is predicted to gain under 4 meV more in the first or 8 meV in the second, and that gain is counted. One that runs out of steps may have up to 50 meV left. The size correction (after Kumagai and Oba) uses a static permittivity of 9.3 to 19.3 by axis.", "The remaining notes are on the crystal's structure and ground state.", "The gap in r²SCAN is typically 20 to 30% too narrow, by our tests."], "caution": "Some of these results are doubtful; see the notes after them.", "values": {"host_band_gap_eV": 3.39, "stable_charges": [0, -1], "transition_levels": [{"charges": "0/-1", "above_valence_band_eV": 0.16, "below_conduction_band_eV": 3.23, "kind": "shallow acceptor"}]}, "structure": {"cell": {"a": 5.664, "b": 10.81, "c": 8.028}, "sites": [["Li", "4e", 0, 0.25, 0.1962], ["B", "4e", 0, 0.25, 0.8641], ["B", "8h", 0, 0.0738, 0.6772], ["B", "8h", 0, 0.1667, 0.4878], ["B", "16j", 0.1604, 0.0689, 0.3408], ["B", "16j", 0.2469, 0.0717, 0.9485], ["C", "8h", 0, 0.1193, 0.8704]], "relaxed_in": "r²SCAN", "starting_structure": "a calculated one from the Materials Project"}, "ground_state": {"method": "r²SCAN", "program": "our DFT code", "energy_above_hull_meV_per_atom": 0, "magnetic_order": "none"}, "notes_on_the_results": {"notes": ["VASP then ran HSE06 on two of the defect's structures and on the perfect cell, with the atoms held. Those are the states that were stable in r²SCAN or might become so, and the hybrid hasn't tested any other charge. The valence-band top is the perfect cell's highest level, moved by r²SCAN's step from its k-point to the true top, and the gap of 3.4 eV is HSE06's by our DFT code.", "As the Fermi level rises through the gap, the defect's charge goes from 0 to −1. (0/−1) is shallow: no deeper state of its hole was found, and a hydrogen-like model with a calculated band mass of 1.8 free-electron masses binds it by roughly 0.16 eV. No positive state was found to be stable in the gap.", "Counting from the valence-band top, the study from r²SCAN's energies, in the same gap, has (0/−1) shallow, about 0.16 eV from the valence-band top by a hydrogen-like model.", "At a charge of −1, its 11 nearest B (at first 2.45 to 2.76 Å away) move by under 0.05 Å on average, its 2 nearest Li (at first 2.96 Å away) move about 0.55 Å inwards, and its 2 nearest C (at first 2.97 Å away) move by under 0.05 Å on average.", "In HSE06 some of the charge is in a band at a charge of 0, so that state is left out.", "These further numbers aren't settled. A state at a charge of 0 isn't counted, since some of the charge is in a band. If it is counted, then by HSE06's own states, at 0 and −1, (0/−1) lies 0.13 eV above the valence-band top. The energy of so spread a hole depends on the cell. At its one k-point, the perfect crystal's highest filled level lies 0.19 eV below the valence-band top, and the hole gains up to 0.13 eV by exchange with itself.", "A shallow level's depth isn't the hybrid's own, since the model takes its mass and permittivity from the study in r²SCAN. HSE06 often makes so wide a gap too narrow, by a few tenths of an eV or, in the widest, by over 2 eV, so levels may lie further from one edge or both than is given, and one just inside the true gap may be missed."], "on_the_method": {"known_error": "This sort of defect wasn't checked systematically, but donors' levels deeper than 0.1 eV were 0.3 eV from measured ones on average, and anion vacancies' 0.5 eV."}}, "run_times": {"this_property": ["Our DFT code, r²SCAN single point (32 atoms, 45 k-points): 7 s on 4 vCPUs (Intel Xeon).", "Our DFT code, HSE06 single point with band energies (32 atoms, 45 k-points, bands at 4 k-points): 1.7 min on 16 vCPUs (AMD EPYC).", "Our DFT code, r²SCAN single point with band energies (32 atoms, 75 k-points, bands at 4 k-points): 9 s on 4 vCPUs (Intel Xeon).", "Our DFT code, r²SCAN DFPT Γ-point phonons, permittivity and Born charges with their ground state (32 atoms, 45 k-points, further k-points of its own for the field's response): 51 s on 16 vCPUs (AMD EPYC).", "Our DFT code, r²SCAN DFPT Γ-point phonons with their ground state (32 atoms, 160 k-points): 94 s on 16 vCPUs (AMD EPYC).", "pydefect, finite-size charge corrections, 8 runs: 2 to 4 s each on 4 vCPUs, summing to 23 s.", "Its runs, timed or not, include those on the perfect crystal, and the semilocal search for the defect's structures."]}}